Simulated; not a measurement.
{"formula": "K4I2O9", "space_group": "P6_3/mmc", "property": "spin–orbit splittings at the band edges", "method": {"name": "r²SCAN with spin–orbit coupling", "program": "dft", "known_error": "In our tests on 11 semiconductors with no atom heavier than tellurium, r²SCAN's split-off energies were typically 5% under the measured ones (in Carrier and Wei, arXiv:cond-mat/0403409), while its gaps are usually too narrow, and its spin splittings have had only one test against measurement (Sakano et al., arXiv:1205.3005)."}, "notes": ["The bands, and so the gap, were made self-consistent with spin–orbit coupling, with no atom moved.", "The crystal has an inversion, which with time reversal keeps every level twofold, so no band's spins are split.", "The remaining notes are on the crystal's structure and ground state.", "The gap in r²SCAN is typically 20 to 30% too narrow, by our tests."], "structure": {"cell": {"a": 6.102, "c": 15.942}, "sites": [["K", "2a", 0, 0, 0], ["K", "2b", 0, 0, 0.25], ["K", "4f", "1/3", "2/3", 0.1104], ["I", "4f", "1/3", "2/3", 0.6595], ["O", "6h", 0.5315, 0.063, 0.25], ["O", "12k", 0.1828, 0.3656, 0.6066]], "relaxed_in": "r²SCAN", "starting_structure": "a measured one from the Crystallography Open Database"}, "values": {"r²SCAN_gap_without_the_coupling_eV": 2.83, "r²SCAN_gap_with_the_coupling_eV": 2.84, "valence_top_at": "Γ", "conduction_bottom_at": "Γ", "valence_spin_splitting_meV": 0, "valence_spin_splitting_coefficient_α_eV_Å": 0, "conduction_spin_splitting_meV": 0, "conduction_spin_splitting_coefficient_α_eV_Å": 0}, "ground_state": {"method": "r²SCAN", "program": "dft", "energy_above_hull_meV_per_atom": 0, "magnetic_order": "none"}, "notes_on_the_results": {"notes": ["Without the coupling, neither edge is a threefold level that lies clear of the other bands, so no split-off energy is given."]}, "run_times": {"this_property": ["r²SCAN+SOC single point with band energies (30 atoms, 32 k-points, with a search for the band edges over many further k-points): 29 s on 16 vCPUs (AMD EPYC)."]}}